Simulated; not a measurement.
{"material": "amorphous Ta₀.₇Al₀.₃O₂.₂ on GaN", "family": "amorphous insulators on GaN and silicon carbide", "design": {"channel": "GaN", "host": "Ta", "guest": "Al", "share": 0.3, "nitrogen": 0}, "what": "one periodic stack of amorphous Ta₀.₇Al₀.₃O₂.₂ and GaN(0001), with two interfaces", "formula": "Al10Ga120Ta24H18N120O84", "method": "Quenched from the melt with the learned potential PET-MAD, and partly relaxed in r²SCAN with the channel's inner planes held. The barriers use this stack's line-up, HSE06 edges for the channel, and dielectric-dependent PBE0 edges for the vibrating glass. The channel is two mirrored halves, whose backs are capped with hydrogen and face each other across a gap.", "check_against_measurements": {"summary": "Barriers for holes were compared with 18 photoemission values from three groups, mostly of simple oxides on GaN. A change of insulator within one group's values was 0.63 eV off, against 1.03 eV for predicting no change, but among the metal oxides alone it was hardly better than predicting no change. Barriers for electrons failed the same check (1.6 eV off, no better than no change), and oxynitrides, the interface's own dipole and the other properties are unchecked.", "properties": {"barrier for holes": {"bar": "missed, with an error in a change of 0.63 eV, where 0.5 was allowed and predicting no change gives 1.03", "least_change_taken_as_resolved": "0.65 eV"}}, "failed": {"barrier for electrons": "an error in a change of 1.63 eV, against a bar of 0.50 and 1.60 for predicting no change"}}, "known_limit": "Against 12 measured cases on GaN and SiC, ten of this method's conduction edges were within about 0.8 eV, as often high as low. MgO's was about 3 eV too low, and that of an oxide of Al and Ti 1.5 eV too high. So a change in the barrier for electrons between insulators was no better than predicting none.", "caveats": ["By our own rule, a cell is partly crystallised if its cations' strongest Bragg peak is over half a perfect crystal's. Glassy ones have 0.15 to 0.4 of it, and some lie between.", "The hybrid's gaps of these glasses can miss those of real films by about 2 eV either way. Silica's is 9.9 eV against a measured 8.9 (Afanas'ev and Stesmans, 2000), and MgO's barriers on GaN are 2.3 eV for holes and 0.1 for electrons, against a measured 1.2 and 2.8 (Supardan and colleagues, 2019)."], "against_photoemission": "This very pair wasn't compared. In the check's Ta₂O₅ on GaN, the insulator's conduction edge over the channel's valence edge is 0.78 eV above one group's measured value, and the barrier for holes is 0.44 eV above one group's measured value. This design may miss by another amount.", "quench_ps": 13.8, "partly_crystallised": false, "strongest_bragg_peak_of_the_cations": 0.275, "barriers_ev": {"electrons": 1.643, "holes": 1.291}, "r2scan_gap_at_one_k_point_ev": 2.317, "largest_force_left_ev_angstrom": 0.108, "structure_from_learned_potential": {"lattice_angstrom": [[9.567, 5.524, 0.0], [-9.567, 5.524, 0.0], [0.0, 0.0, 46.996]], "sites_fractional": [["Ga", 0.0028, 0.5101, 0.5949], ["Ga", 0.164, 0.8388, 0.5963], ["Ga", 0.9971, 0.0066, 0.5952], ["Ga", 0.1607, 0.3379, 0.5987], ["Ga", 0.3328, 0.6678, 0.5979], ["Ga", 0.3308, 0.1719, 0.5961], ["Ga", 0.5005, 0.5044, 0.6], ["Ga", 0.6677, 0.837, 0.5953], ["Ga", 0.4901, 0.9948, 0.597], ["Ga", 0.6706, 0.3327, 0.6008], ["Ga", 0.8325, 0.6664, 0.5972], ["Ga", 0.8275, 0.1674, 0.5968], ["N", 0.1737, 0.6773, 0.5821], ["N", 0.3299, 0.0046, 0.5829], ["N", 0.1648, 0.1753, 0.5829], ["N", 0.3315, 0.499, 0.5847], ["N", 0.4978, 0.8323, 0.5834], ["N", 0.5043, 0.3385, 0.5862], ["N", 0.6663, 0.6673, 0.584], ["N", 0.8305, 0.0032, 0.5822], ["N", 0.658, 0.1626, 0.5842], ["N", 0.8304, 0.499, 0.5834], ["N", 0.9951, 0.8364, 0.583], ["N", 0.9966, 0.3377, 0.5836], ["Ga", 0.1685, 0.6686, 0.5412], ["Ga", 0.3328, 0.0004, 0.5416], ["Ga", 0.1666, 0.1685, 0.5416], ["Ga", 0.3331, 0.4994, 0.5426], ["Ga", 0.4991, 0.8329, 0.5418], ["Ga", 0.5018, 0.3349, 0.5432], ["Ga", 0.6666, 0.6661, 0.5422], ["Ga", 0.833, 0.0005, 0.5412], ["Ga", 0.6653, 0.1664, 0.5424], ["Ga", 0.8322, 0.4992, 0.542], ["Ga", 0.9991, 0.8334, 0.5416], ["Ga", 0.0001, 0.3337, 0.5419], ["N", 0.0, 0.5, 0.5281], ["N", 0.1667, 0.8333, 0.5281], ["N", 0.0, 0.0, 0.5281], ["N", 0.1667, 0.3333, 0.5281], ["N", 0.3333, 0.6667, 0.5281], ["N", 0.3333, 0.1667, 0.5281], ["N", 0.5, 0.5, 0.5281], ["N", 0.6667, 0.8333, 0.5281], ["N", 0.5, 0.0, 0.5281], ["N", 0.6667, 0.3333, 0.5281], ["N", 0.8333, 0.6667, 0.5281], ["N", 0.8333, 0.1667, 0.5281], ["Ga", 0.0, 0.5, 0.4865], ["Ga", 0.1667, 0.8333, 0.4865], ["Ga", 0.0, 0.0, 0.4865], ["Ga", 0.1667, 0.3333, 0.4865], ["Ga", 0.3333, 0.6667, 0.4865], ["Ga", 0.3333, 0.1667, 0.4865], ["Ga", 0.5, 0.5, 0.4865], ["Ga", 0.6667, 0.8333, 0.4865], ["Ga", 0.5, 0.0, 0.4865], ["Ga", 0.6667, 0.3333, 0.4865], ["Ga", 0.8333, 0.6667, 0.4865], ["Ga", 0.8333, 0.1667, 0.4865], ["N", 0.1667, 0.6667, 0.4729], ["N", 0.3333, 1.0, 0.4729], ["N", 0.1667, 0.1667, 0.4729], ["N", 0.3333, 0.5, 0.4729], ["N", 0.5, 0.8333, 0.4729], ["N", 0.5, 0.3333, 0.4729], ["N", 0.6667, 0.6667, 0.4729], ["N", 0.8333, 1.0, 0.4729], ["N", 0.6667, 0.1667, 0.4729], ["N", 0.8333, 0.5, 0.4729], ["N", 0.0, 0.8333, 0.4729], ["N", 1.0, 0.3333, 0.4729], ["Ga", 0.1667, 0.6667, 0.4312], ["Ga", 0.3333, 1.0, 0.4312], ["Ga", 0.1667, 0.1667, 0.4312], ["Ga", 0.3333, 0.5, 0.4312], ["Ga", 0.5, 0.8333, 0.4312], ["Ga", 0.5, 0.3333, 0.4312], ["Ga", 0.6667, 0.6667, 0.4312], ["Ga", 0.8333, 1.0, 0.4312], ["Ga", 0.6667, 0.1667, 0.4312], ["Ga", 0.8333, 0.5, 0.4312], ["Ga", 0.0, 0.8333, 0.4312], ["Ga", 1.0, 0.3333, 0.4312], ["N", 0.0, 0.5, 0.4176], ["N", 0.1667, 0.8333, 0.4176], ["N", 0.0, 0.0, 0.4176], ["N", 0.1667, 0.3333, 0.4176], ["N", 0.3333, 0.6667, 0.4176], ["N", 0.3333, 0.1667, 0.4176], ["N", 0.5, 0.5, 0.4176], ["N", 0.6667, 0.8333, 0.4176], ["N", 0.5, 0.0, 0.4176], ["N", 0.6667, 0.3333, 0.4176], ["N", 0.8333, 0.6667, 0.4176], ["N", 0.8333, 0.1667, 0.4176], ["Ga", 0.0, 0.5, 0.376], ["Ga", 0.1667, 0.8333, 0.376], ["Ga", 0.0, 0.0, 0.376], ["Ga", 0.1667, 0.3333, 0.376], ["Ga", 0.3333, 0.6667, 0.376], ["Ga", 0.3333, 0.1667, 0.376], ["Ga", 0.5, 0.5, 0.376], ["Ga", 0.6667, 0.8333, 0.376], ["Ga", 0.5, 0.0, 0.376], ["Ga", 0.6667, 0.3333, 0.376], ["Ga", 0.8333, 0.6667, 0.376], ["Ga", 0.8333, 0.1667, 0.376], ["N", 0.1667, 0.6667, 0.3623], ["N", 0.3333, 1.0, 0.3623], ["N", 0.1667, 0.1667, 0.3623], ["N", 0.3333, 0.5, 0.3623], ["N", 0.5, 0.8333, 0.3623], ["N", 0.5, 0.3333, 0.3623], ["N", 0.6667, 0.6667, 0.3623], ["N", 0.8333, 1.0, 0.3623], ["N", 0.6667, 0.1667, 0.3623], ["N", 0.8333, 0.5, 0.3623], ["N", 0.0, 0.8333, 0.3623], ["N", 1.0, 0.3333, 0.3623], ["H", 0.3333, 1.0, 0.3406], ["H", 0.1667, 0.1667, 0.3406], ["H", 0.3333, 0.5, 0.3406], ["H", 0.5, 0.8333, 0.3406], ["H", 0.6667, 0.6667, 0.3406], ["H", 0.6667, 0.1667, 0.3406], ["H", 0.8333, 0.5, 0.3406], ["H", 0.0, 0.8333, 0.3406], ["H", 1.0, 0.3333, 0.3406], ["Ga", 0.0052, 0.5009, 0.003], ["Ga", 0.1672, 0.828, 0.0002], ["Ga", 0.0031, 0.9966, 0.0001], ["Ga", 0.1608, 0.3274, 0.997], ["Ga", 0.3374, 0.6661, 0.0019], ["Ga", 0.3329, 0.1659, 0.0013], ["Ga", 0.5026, 0.4995, 0.0001], ["Ga", 0.6698, 0.8375, 0.9997], ["Ga", 0.5012, 0.0073, 0.0003], ["Ga", 0.673, 0.3372, 0.0038], ["Ga", 0.8376, 0.6657, 0.9998], ["Ga", 0.8294, 0.1665, 0.9986], ["N", 0.1721, 0.6673, 0.0153], ["N", 0.3297, 0.9976, 0.0135], ["N", 0.1653, 0.1662, 0.0134], ["N", 0.3316, 0.494, 0.0126], ["N", 0.5025, 0.8381, 0.0131], ["N", 0.5016, 0.3329, 0.0143], ["N", 0.6696, 0.6685, 0.0124], ["N", 0.8384, 0.0032, 0.0128], ["N", 0.6681, 0.1674, 0.0154], ["N", 0.8395, 0.5046, 0.0157], ["N", 0.002, 0.8304, 0.0143], ["N", 0.9984, 0.3293, 0.0132], ["Ga", 0.1674, 0.6673, 0.056], ["Ga", 0.3327, 0.9994, 0.0552], ["Ga", 0.1659, 0.1669, 0.0549], ["Ga", 0.3323, 0.498, 0.0547], ["Ga", 0.5007, 0.8345, 0.055], ["Ga", 0.5, 0.3333, 0.0556], ["Ga", 0.6676, 0.6672, 0.0547], ["Ga", 0.8345, 0.0011, 0.0546], ["Ga", 0.6674, 0.1664, 0.056], ["Ga", 0.8345, 0.5014, 0.0563], ["Ga", 0.0004, 0.8328, 0.0553], ["Ga", 0.9997, 0.3318, 0.0548], ["N", 0.0, 0.5, 0.0689], ["N", 0.1667, 0.8333, 0.0689], ["N", 0.0, 0.0, 0.0689], ["N", 0.1667, 0.3333, 0.0689], ["N", 0.3333, 0.6667, 0.0689], ["N", 0.3333, 0.1667, 0.0689], ["N", 0.5, 0.5, 0.0689], ["N", 0.6667, 0.8333, 0.0689], ["N", 0.5, 0.0, 0.0689], ["N", 0.6667, 0.3333, 0.0689], ["N", 0.8333, 0.6667, 0.0689], ["N", 0.8333, 0.1667, 0.0689], ["Ga", 0.0, 0.5, 0.1105], ["Ga", 0.1667, 0.8333, 0.1105], ["Ga", 0.0, 0.0, 0.1105], ["Ga", 0.1667, 0.3333, 0.1105], ["Ga", 0.3333, 0.6667, 0.1105], ["Ga", 0.3333, 0.1667, 0.1105], ["Ga", 0.5, 0.5, 0.1105], ["Ga", 0.6667, 0.8333, 0.1105], ["Ga", 0.5, 0.0, 0.1105], ["Ga", 0.6667, 0.3333, 0.1105], ["Ga", 0.8333, 0.6667, 0.1105], ["Ga", 0.8333, 0.1667, 0.1105], ["N", 0.1667, 0.6667, 0.1241], ["N", 0.3333, 1.0, 0.1241], ["N", 0.1667, 0.1667, 0.1241], ["N", 0.3333, 0.5, 0.1241], ["N", 0.5, 0.8333, 0.1241], ["N", 0.5, 0.3333, 0.1241], ["N", 0.6667, 0.6667, 0.1241], ["N", 0.8333, 1.0, 0.1241], ["N", 0.6667, 0.1667, 0.1241], ["N", 0.8333, 0.5, 0.1241], ["N", 0.0, 0.8333, 0.1241], ["N", 1.0, 0.3333, 0.1241], ["Ga", 0.1667, 0.6667, 0.1658], ["Ga", 0.3333, 1.0, 0.1658], ["Ga", 0.1667, 0.1667, 0.1658], ["Ga", 0.3333, 0.5, 0.1658], ["Ga", 0.5, 0.8333, 0.1658], ["Ga", 0.5, 0.3333, 0.1658], ["Ga", 0.6667, 0.6667, 0.1658], ["Ga", 0.8333, 1.0, 0.1658], ["Ga", 0.6667, 0.1667, 0.1658], ["Ga", 0.8333, 0.5, 0.1658], ["Ga", 0.0, 0.8333, 0.1658], ["Ga", 1.0, 0.3333, 0.1658], ["N", 0.0, 0.5, 0.1794], ["N", 0.1667, 0.8333, 0.1794], ["N", 0.0, 0.0, 0.1794], ["N", 0.1667, 0.3333, 0.1794], ["N", 0.3333, 0.6667, 0.1794], ["N", 0.3333, 0.1667, 0.1794], ["N", 0.5, 0.5, 0.1794], ["N", 0.6667, 0.8333, 0.1794], ["N", 0.5, 0.0, 0.1794], ["N", 0.6667, 0.3333, 0.1794], ["N", 0.8333, 0.6667, 0.1794], ["N", 0.8333, 0.1667, 0.1794], ["Ga", 0.0, 0.5, 0.2211], ["Ga", 0.1667, 0.8333, 0.2211], ["Ga", 0.0, 0.0, 0.2211], ["Ga", 0.1667, 0.3333, 0.2211], ["Ga", 0.3333, 0.6667, 0.2211], ["Ga", 0.3333, 0.1667, 0.2211], ["Ga", 0.5, 0.5, 0.2211], ["Ga", 0.6667, 0.8333, 0.2211], ["Ga", 0.5, 0.0, 0.2211], ["Ga", 0.6667, 0.3333, 0.2211], ["Ga", 0.8333, 0.6667, 0.2211], ["Ga", 0.8333, 0.1667, 0.2211], ["N", 0.1667, 0.6667, 0.2347], ["N", 0.3333, 1.0, 0.2347], ["N", 0.1667, 0.1667, 0.2347], ["N", 0.3333, 0.5, 0.2347], ["N", 0.5, 0.8333, 0.2347], ["N", 0.5, 0.3333, 0.2347], ["N", 0.6667, 0.6667, 0.2347], ["N", 0.8333, 1.0, 0.2347], ["N", 0.6667, 0.1667, 0.2347], ["N", 0.8333, 0.5, 0.2347], ["N", 0.0, 0.8333, 0.2347], ["N", 1.0, 0.3333, 0.2347], ["H", 0.3333, 1.0, 0.2564], ["H", 0.1667, 0.1667, 0.2564], ["H", 0.3333, 0.5, 0.2564], ["H", 0.5, 0.8333, 0.2564], ["H", 0.6667, 0.6667, 0.2564], ["H", 0.6667, 0.1667, 0.2564], ["H", 0.8333, 0.5, 0.2564], ["H", 0.0, 0.8333, 0.2564], ["H", 1.0, 0.3333, 0.2564], ["O", 0.2989, 0.7826, 0.9094], ["Ta", 0.0116, 0.8253, 0.9366], ["O", 0.006, 0.0794, 0.7677], ["O", 0.5812, 0.0692, 0.6775], ["O", 0.1229, 0.3497, 0.64], ["O", 0.0917, 0.5043, 0.8556], ["O", 0.0837, 0.1262, 0.6824], ["O", 0.297, 0.3538, 0.9138], ["O", 0.8275, 0.4575, 0.8673], ["O", 0.8081, 0.8236, 0.7854], ["O", 0.7332, 0.3434, 0.7708], ["O", 0.7788, 0.1532, 0.9604], ["Ta", 0.6816, 0.477, 0.8512], ["Ta", 0.7405, 0.9847, 0.9304], ["O", 0.098, 0.9133, 0.7885], ["O", 0.1694, 0.4965, 0.7844], ["O", 0.1145, 0.1564, 0.8869], ["O", 0.8206, 0.3703, 0.92], ["Al", 0.762, 0.7895, 0.8837], ["Ta", 0.0352, 0.1146, 0.7244], ["O", 0.9034, 0.8615, 0.7333], ["Ta", 0.3972, 0.9065, 0.6724], ["O", 0.8332, 0.1625, 0.6352], ["Ta", 0.434, 0.8851, 0.7554], ["O", 0.5075, 0.0774, 0.9641], ["O", 0.2724, 0.8036, 0.8486], ["Ta", 0.7905, 0.9589, 0.7654], ["Ta", 0.1921, 0.5042, 0.741], ["Al", 0.8969, 0.4775, 0.7108], ["O", 0.4195, 0.9304, 0.6338], ["O", 0.5919, 0.4861, 0.766], ["O", 0.4401, 0.2652, 0.7227], ["Al", 0.3322, 0.087, 0.7167], ["O", 0.8962, 0.6364, 0.7618], ["O", 0.6896, 0.7189, 0.6873], ["O", 0.0164, 0.4833, 0.735], ["O", 0.05, 0.6613, 0.8129], ["O", 0.0212, 0.515, 0.9639], ["O", 0.7182, 0.3697, 0.9658], ["Ta", 0.4197, 0.3673, 0.752], ["O", 0.6224, 0.2039, 0.8294], ["O", 0.0049, 0.0458, 0.634], ["O", 0.6794, 0.6233, 0.8691], ["O", 0.4702, 0.7885, 0.6818], ["Al", 0.9822, 0.1771, 0.6548], ["O", 0.1671, 0.933, 0.9119], ["O", 0.2228, 0.51, 0.6961], ["O", 0.5156, 0.5415, 0.639], ["O", 0.5096, 0.487, 0.9608], ["O", 0.0072, 0.6238, 0.9165], ["Ta", 0.2664, 0.8948, 0.883], ["Al", 0.9396, 0.8055, 0.767], ["O", 0.0143, 0.951, 0.9624], ["Ta", 0.7014, 0.1997, 0.7949], ["O", 0.3695, 0.497, 0.7421], ["O", 0.7024, 0.3153, 0.6387], ["Ta", 0.0623, 0.5009, 0.8154], ["Ta", 0.0928, 0.2713, 0.9182], ["O", 0.1608, 0.795, 0.9602], ["O", 0.8823, 0.7984, 0.9092], ["O", 0.5389, 0.064, 0.7756], ["O", 0.2026, 0.7369, 0.6733], ["Ta", 0.4188, 0.3324, 0.9376], ["O", 0.5388, 0.2801, 0.9204], ["Ta", 0.9701, 0.4507, 0.8897], ["Ta", 0.9955, 0.6768, 0.6605], ["O", 0.6772, 0.8653, 0.9615], ["Al", 0.4619, 0.162, 0.8444], ["Al", 0.1441, 0.0984, 0.7893], ["O", 0.2961, 0.0219, 0.6811], ["Ta", 0.0488, 0.0307, 0.8575], ["Ta", 0.6454, 0.2022, 0.9391], ["O", 0.8691, 0.6554, 0.9603], ["O", 0.3044, 0.7023, 0.7413], ["O", 0.1752, 0.0623, 0.7306], ["O", 0.1014, 0.1263, 0.8239], ["O", 0.3161, 0.8308, 0.7889], ["O", 0.9807, 0.4936, 0.6764], ["O", 0.5911, 0.863, 0.756], ["O", 0.1251, 0.8586, 0.6347], ["O", 0.9063, 0.2194, 0.6835], ["Ta", 0.5595, 0.7024, 0.6604], ["O", 0.2895, 0.152, 0.6341], ["O", 0.6471, 0.0738, 0.9131], ["Ta", 0.1467, 0.0214, 0.657], ["O", 0.895, 0.3448, 0.8119], ["O", 0.6683, 0.8477, 0.9026], ["O", 0.4185, 0.0649, 0.8766], ["O", 0.3255, 0.6593, 0.9628], ["O", 0.8588, 0.9196, 0.8584], ["O", 0.934, 0.0865, 0.9265], ["O", 0.3338, 0.6346, 0.6378], ["Ta", 0.1915, 0.6523, 0.9389], ["O", 0.6638, 0.8376, 0.6348], ["O", 0.3274, 0.055, 0.8211], ["O", 0.1227, 0.2983, 0.9581], ["O", 0.8388, 0.05, 0.7288], ["O", 0.9948, 0.8495, 0.6772], ["O", 0.321, 0.1907, 0.9626], ["O", 0.121, 0.2988, 0.7335], ["O", 0.0584, 0.5803, 0.6312], ["O", 0.9575, 0.2773, 0.8906], ["O", 0.3971, 0.97, 0.724], ["Al", 0.7503, 0.5072, 0.7775], ["O", 0.8841, 0.6223, 0.6985], ["Ta", 0.7486, 0.2326, 0.6697], ["Ta", 0.21, 0.8606, 0.8152], ["Ta", 0.1678, 0.5284, 0.6607], ["O", 0.4993, 0.33, 0.8542], ["O", 0.8514, 0.6458, 0.636], ["O", 0.7339, 0.5237, 0.8146], ["O", 0.1179, 0.9031, 0.8565], ["Al", 0.8531, 0.7636, 0.7021], ["O", 0.3041, 0.2426, 0.7798], ["Al", 0.8718, 0.5038, 0.9466], ["O", 0.1355, 0.4805, 0.9163], ["O", 0.7776, 0.0766, 0.7923], ["O", 0.7429, 0.328, 0.7019]]}, "structure_after_r2scan": {"lattice_angstrom": [[9.567, 5.524, 0.0], [-9.567, 5.524, 0.0], [0.0, 0.0, 46.996]], "sites_fractional": [["Ga", 0.0046, 0.5094, 0.5948], ["Ga", 0.1659, 0.8385, 0.596], ["Ga", 0.9984, 0.0058, 0.5951], ["Ga", 0.1629, 0.3375, 0.5984], ["Ga", 0.3344, 0.6678, 0.5978], ["Ga", 0.3326, 0.1718, 0.5958], ["Ga", 0.5021, 0.5041, 0.5996], ["Ga", 0.6691, 0.8365, 0.5953], ["Ga", 0.4919, 0.9947, 0.597], ["Ga", 0.6727, 0.3324, 0.6004], ["Ga", 0.8345, 0.666, 0.5972], ["Ga", 0.8295, 0.1675, 0.5966], ["N", 0.1751, 0.6772, 0.5821], ["N", 0.3318, 0.0044, 0.5828], ["N", 0.1661, 0.1747, 0.5827], ["N", 0.333, 0.4992, 0.5845], ["N", 0.4994, 0.8322, 0.5833], ["N", 0.5061, 0.3384, 0.5859], ["N", 0.6684, 0.6675, 0.5839], ["N", 0.8321, 0.0029, 0.5822], ["N", 0.6599, 0.1623, 0.584], ["N", 0.8325, 0.4991, 0.5832], ["N", 0.997, 0.8364, 0.5829], ["N", 0.9987, 0.3377, 0.5834], ["Ga", 0.1688, 0.6686, 0.5412], ["Ga", 0.3332, 0.0004, 0.5416], ["Ga", 0.1667, 0.1685, 0.5416], ["Ga", 0.3332, 0.4994, 0.5426], ["Ga", 0.4993, 0.833, 0.5418], ["Ga", 0.5021, 0.335, 0.5431], ["Ga", 0.6669, 0.6662, 0.5422], ["Ga", 0.8331, 0.0004, 0.5412], ["Ga", 0.6654, 0.1662, 0.5424], ["Ga", 0.8325, 0.4993, 0.542], ["Ga", 0.9992, 0.8333, 0.5416], ["Ga", 0.0003, 0.3337, 0.5419], ["N", 0.0, 0.5, 0.5281], ["N", 0.1667, 0.8333, 0.5281], ["N", 0.0, 0.0, 0.5281], ["N", 0.1667, 0.3333, 0.5281], ["N", 0.3333, 0.6667, 0.5281], ["N", 0.3333, 0.1667, 0.5281], ["N", 0.5, 0.5, 0.5281], ["N", 0.6667, 0.8333, 0.5281], ["N", 0.5, 0.0, 0.5281], ["N", 0.6667, 0.3333, 0.5281], ["N", 0.8333, 0.6667, 0.5281], ["N", 0.8333, 0.1667, 0.5281], ["Ga", 0.0, 0.5, 0.4865], ["Ga", 0.1667, 0.8333, 0.4865], ["Ga", 0.0, 0.0, 0.4865], ["Ga", 0.1667, 0.3333, 0.4865], ["Ga", 0.3333, 0.6667, 0.4865], ["Ga", 0.3333, 0.1667, 0.4865], ["Ga", 0.5, 0.5, 0.4865], ["Ga", 0.6667, 0.8333, 0.4865], ["Ga", 0.5, 0.0, 0.4865], ["Ga", 0.6667, 0.3333, 0.4865], ["Ga", 0.8333, 0.6667, 0.4865], ["Ga", 0.8333, 0.1667, 0.4865], ["N", 0.1667, 0.6667, 0.4729], ["N", 0.3333, 1.0, 0.4729], ["N", 0.1667, 0.1667, 0.4729], ["N", 0.3333, 0.5, 0.4729], ["N", 0.5, 0.8333, 0.4729], ["N", 0.5, 0.3333, 0.4729], ["N", 0.6667, 0.6667, 0.4729], ["N", 0.8333, 1.0, 0.4729], ["N", 0.6667, 0.1667, 0.4729], ["N", 0.8333, 0.5, 0.4729], ["N", 0.0, 0.8333, 0.4729], ["N", 1.0, 0.3333, 0.4729], ["Ga", 0.1667, 0.6667, 0.4312], ["Ga", 0.3333, 1.0, 0.4312], ["Ga", 0.1667, 0.1667, 0.4312], ["Ga", 0.3333, 0.5, 0.4312], ["Ga", 0.5, 0.8333, 0.4312], ["Ga", 0.5, 0.3333, 0.4312], ["Ga", 0.6667, 0.6667, 0.4312], ["Ga", 0.8333, 1.0, 0.4312], ["Ga", 0.6667, 0.1667, 0.4312], ["Ga", 0.8333, 0.5, 0.4312], ["Ga", 0.0, 0.8333, 0.4312], ["Ga", 1.0, 0.3333, 0.4312], ["N", 0.0, 0.5, 0.4176], ["N", 0.1667, 0.8333, 0.4176], ["N", 0.0, 0.0, 0.4176], ["N", 0.1667, 0.3333, 0.4176], ["N", 0.3333, 0.6667, 0.4176], ["N", 0.3333, 0.1667, 0.4176], ["N", 0.5, 0.5, 0.4176], ["N", 0.6667, 0.8333, 0.4176], ["N", 0.5, 0.0, 0.4176], ["N", 0.6667, 0.3333, 0.4176], ["N", 0.8333, 0.6667, 0.4176], ["N", 0.8333, 0.1667, 0.4176], ["Ga", 0.0, 0.5, 0.376], ["Ga", 0.1667, 0.8333, 0.376], ["Ga", 0.0, 0.0, 0.376], ["Ga", 0.1667, 0.3333, 0.376], ["Ga", 0.3333, 0.6667, 0.376], ["Ga", 0.3333, 0.1667, 0.376], ["Ga", 0.5, 0.5, 0.376], ["Ga", 0.6667, 0.8333, 0.376], ["Ga", 0.5, 0.0, 0.376], ["Ga", 0.6667, 0.3333, 0.376], ["Ga", 0.8333, 0.6667, 0.376], ["Ga", 0.8333, 0.1667, 0.376], ["N", 0.1667, 0.6667, 0.3623], ["N", 0.3333, 1.0, 0.3623], ["N", 0.1667, 0.1667, 0.3623], ["N", 0.3333, 0.5, 0.3623], ["N", 0.5, 0.8333, 0.3623], ["N", 0.5, 0.3333, 0.3623], ["N", 0.6667, 0.6667, 0.3623], ["N", 0.8333, 1.0, 0.3623], ["N", 0.6667, 0.1667, 0.3623], ["N", 0.8333, 0.5, 0.3623], ["N", 0.0, 0.8333, 0.3623], ["N", 1.0, 0.3333, 0.3623], ["H", 0.3333, 1.0, 0.3406], ["H", 0.1667, 0.1667, 0.3406], ["H", 0.3333, 0.5, 0.3406], ["H", 0.5, 0.8333, 0.3406], ["H", 0.6667, 0.6667, 0.3406], ["H", 0.6667, 0.1667, 0.3406], ["H", 0.8333, 0.5, 0.3406], ["H", 0.0, 0.8333, 0.3406], ["H", 1.0, 0.3333, 0.3406], ["Ga", 0.0039, 0.4986, 0.0028], ["Ga", 0.1661, 0.8259, 0.9997], ["Ga", 0.002, 0.9939, 0.9994], ["Ga", 0.1588, 0.3245, 0.9968], ["Ga", 0.3363, 0.6641, 0.0017], ["Ga", 0.3316, 0.1638, 0.001], ["Ga", 0.5013, 0.4974, 0.9998], ["Ga", 0.6685, 0.8354, 0.9995], ["Ga", 0.4999, 0.0057, 0.0001], ["Ga", 0.6717, 0.3351, 0.0035], ["Ga", 0.8366, 0.6634, 0.9994], ["Ga", 0.8276, 0.1639, 0.9983], ["N", 0.1709, 0.6654, 0.015], ["N", 0.3285, 0.9957, 0.0134], ["N", 0.1639, 0.1638, 0.0132], ["N", 0.3304, 0.492, 0.0124], ["N", 0.5015, 0.8364, 0.0129], ["N", 0.5005, 0.3311, 0.0141], ["N", 0.6687, 0.6664, 0.0122], ["N", 0.8376, 0.0011, 0.0125], ["N", 0.667, 0.1657, 0.0152], ["N", 0.8384, 0.5026, 0.0155], ["N", 0.0012, 0.8281, 0.0139], ["N", 0.9971, 0.3271, 0.013], ["Ga", 0.1673, 0.6672, 0.0559], ["Ga", 0.3324, 0.9991, 0.0551], ["Ga", 0.1656, 0.1666, 0.0547], ["Ga", 0.3321, 0.4977, 0.0546], ["Ga", 0.5005, 0.8345, 0.0549], ["Ga", 0.4998, 0.333, 0.0555], ["Ga", 0.6674, 0.6669, 0.0546], ["Ga", 0.8346, 0.001, 0.0544], ["Ga", 0.6672, 0.1662, 0.0558], ["Ga", 0.8344, 0.5013, 0.0562], ["Ga", 0.0002, 0.8326, 0.0551], ["Ga", 0.9995, 0.3314, 0.0548], ["N", 0.0, 0.5, 0.0689], ["N", 0.1667, 0.8333, 0.0689], ["N", 0.0, 0.0, 0.0689], ["N", 0.1667, 0.3333, 0.0689], ["N", 0.3333, 0.6667, 0.0689], ["N", 0.3333, 0.1667, 0.0689], ["N", 0.5, 0.5, 0.0689], ["N", 0.6667, 0.8333, 0.0689], ["N", 0.5, 0.0, 0.0689], ["N", 0.6667, 0.3333, 0.0689], ["N", 0.8333, 0.6667, 0.0689], ["N", 0.8333, 0.1667, 0.0689], ["Ga", 0.0, 0.5, 0.1105], ["Ga", 0.1667, 0.8333, 0.1105], ["Ga", 0.0, 0.0, 0.1105], ["Ga", 0.1667, 0.3333, 0.1105], ["Ga", 0.3333, 0.6667, 0.1105], ["Ga", 0.3333, 0.1667, 0.1105], ["Ga", 0.5, 0.5, 0.1105], ["Ga", 0.6667, 0.8333, 0.1105], ["Ga", 0.5, 0.0, 0.1105], ["Ga", 0.6667, 0.3333, 0.1105], ["Ga", 0.8333, 0.6667, 0.1105], ["Ga", 0.8333, 0.1667, 0.1105], ["N", 0.1667, 0.6667, 0.1241], ["N", 0.3333, 1.0, 0.1241], ["N", 0.1667, 0.1667, 0.1241], ["N", 0.3333, 0.5, 0.1241], ["N", 0.5, 0.8333, 0.1241], ["N", 0.5, 0.3333, 0.1241], ["N", 0.6667, 0.6667, 0.1241], ["N", 0.8333, 1.0, 0.1241], ["N", 0.6667, 0.1667, 0.1241], ["N", 0.8333, 0.5, 0.1241], ["N", 0.0, 0.8333, 0.1241], ["N", 1.0, 0.3333, 0.1241], ["Ga", 0.1667, 0.6667, 0.1658], ["Ga", 0.3333, 1.0, 0.1658], ["Ga", 0.1667, 0.1667, 0.1658], ["Ga", 0.3333, 0.5, 0.1658], ["Ga", 0.5, 0.8333, 0.1658], ["Ga", 0.5, 0.3333, 0.1658], ["Ga", 0.6667, 0.6667, 0.1658], ["Ga", 0.8333, 1.0, 0.1658], ["Ga", 0.6667, 0.1667, 0.1658], ["Ga", 0.8333, 0.5, 0.1658], ["Ga", 0.0, 0.8333, 0.1658], ["Ga", 1.0, 0.3333, 0.1658], ["N", 0.0, 0.5, 0.1794], ["N", 0.1667, 0.8333, 0.1794], ["N", 0.0, 0.0, 0.1794], ["N", 0.1667, 0.3333, 0.1794], ["N", 0.3333, 0.6667, 0.1794], ["N", 0.3333, 0.1667, 0.1794], ["N", 0.5, 0.5, 0.1794], ["N", 0.6667, 0.8333, 0.1794], ["N", 0.5, 0.0, 0.1794], ["N", 0.6667, 0.3333, 0.1794], ["N", 0.8333, 0.6667, 0.1794], ["N", 0.8333, 0.1667, 0.1794], ["Ga", 0.0, 0.5, 0.2211], ["Ga", 0.1667, 0.8333, 0.2211], ["Ga", 0.0, 0.0, 0.2211], ["Ga", 0.1667, 0.3333, 0.2211], ["Ga", 0.3333, 0.6667, 0.2211], ["Ga", 0.3333, 0.1667, 0.2211], ["Ga", 0.5, 0.5, 0.2211], ["Ga", 0.6667, 0.8333, 0.2211], ["Ga", 0.5, 0.0, 0.2211], ["Ga", 0.6667, 0.3333, 0.2211], ["Ga", 0.8333, 0.6667, 0.2211], ["Ga", 0.8333, 0.1667, 0.2211], ["N", 0.1667, 0.6667, 0.2347], ["N", 0.3333, 1.0, 0.2347], ["N", 0.1667, 0.1667, 0.2347], ["N", 0.3333, 0.5, 0.2347], ["N", 0.5, 0.8333, 0.2347], ["N", 0.5, 0.3333, 0.2347], ["N", 0.6667, 0.6667, 0.2347], ["N", 0.8333, 1.0, 0.2347], ["N", 0.6667, 0.1667, 0.2347], ["N", 0.8333, 0.5, 0.2347], ["N", 0.0, 0.8333, 0.2347], ["N", 1.0, 0.3333, 0.2347], ["H", 0.3333, 1.0, 0.2564], ["H", 0.1667, 0.1667, 0.2564], ["H", 0.3333, 0.5, 0.2564], ["H", 0.5, 0.8333, 0.2564], ["H", 0.6667, 0.6667, 0.2564], ["H", 0.6667, 0.1667, 0.2564], ["H", 0.8333, 0.5, 0.2564], ["H", 0.0, 0.8333, 0.2564], ["H", 1.0, 0.3333, 0.2564], ["O", 0.2925, 0.7697, 0.9083], ["Ta", 0.0087, 0.8193, 0.9359], ["O", 0.008, 0.0706, 0.7669], ["O", 0.5892, 0.0674, 0.6768], ["O", 0.128, 0.3487, 0.6394], ["O", 0.0852, 0.4928, 0.8551], ["O", 0.0901, 0.1264, 0.682], ["O", 0.2927, 0.3454, 0.9132], ["O", 0.8219, 0.4489, 0.8674], ["O", 0.8092, 0.8137, 0.7846], ["O", 0.7284, 0.3325, 0.77], ["O", 0.7757, 0.1475, 0.9601], ["Ta", 0.6813, 0.4729, 0.8504], ["Ta", 0.7366, 0.9786, 0.9302], ["O", 0.0979, 0.9025, 0.7875], ["O", 0.1733, 0.4861, 0.7838], ["O", 0.1088, 0.147, 0.8866], ["O", 0.8182, 0.3625, 0.92], ["Al", 0.7569, 0.7819, 0.8831], ["Ta", 0.0425, 0.1083, 0.724], ["O", 0.9014, 0.8513, 0.7334], ["Ta", 0.4033, 0.9062, 0.6725], ["O", 0.8389, 0.1624, 0.6349], ["Ta", 0.4378, 0.8769, 0.7534], ["O", 0.5039, 0.0716, 0.9636], ["O", 0.2719, 0.7949, 0.8474], ["Ta", 0.7928, 0.9458, 0.763], ["Ta", 0.1952, 0.4974, 0.7407], ["Al", 0.9005, 0.4756, 0.7107], ["O", 0.4234, 0.931, 0.6338], ["O", 0.588, 0.4742, 0.767], ["O", 0.4396, 0.259, 0.7227], ["Al", 0.3359, 0.081, 0.7162], ["O", 0.8919, 0.6229, 0.7601], ["O", 0.6941, 0.717, 0.6865], ["O", 0.018, 0.4726, 0.7346], ["O", 0.0534, 0.6518, 0.8106], ["O", 0.0178, 0.5094, 0.9637], ["O", 0.7146, 0.365, 0.9654], ["Ta", 0.4172, 0.3604, 0.752], ["O", 0.6206, 0.1806, 0.8281], ["O", 0.0079, 0.0437, 0.634], ["O", 0.6721, 0.6155, 0.8686], ["O", 0.4728, 0.7854, 0.6819], ["Al", 0.9881, 0.1774, 0.6546], ["O", 0.1651, 0.9244, 0.9112], ["O", 0.2255, 0.5055, 0.6959], ["O", 0.5181, 0.5393, 0.6384], ["O", 0.505, 0.4815, 0.9605], ["O", 0.0028, 0.6172, 0.9164], ["Ta", 0.2635, 0.8853, 0.8818], ["Al", 0.939, 0.7923, 0.7666], ["O", 0.0119, 0.9453, 0.9618], ["Ta", 0.7018, 0.188, 0.7932], ["O", 0.376, 0.497, 0.7416], ["O", 0.7067, 0.314, 0.638], ["Ta", 0.0639, 0.491, 0.8144], ["Ta", 0.0893, 0.2639, 0.9178], ["O", 0.1583, 0.7896, 0.9597], ["O", 0.8797, 0.7925, 0.9083], ["O", 0.5403, 0.0554, 0.7729], ["O", 0.2074, 0.7357, 0.6726], ["Ta", 0.4146, 0.3265, 0.9375], ["O", 0.5344, 0.2743, 0.92], ["Ta", 0.9669, 0.4423, 0.8892], ["Ta", 0.0007, 0.6758, 0.6603], ["O", 0.6743, 0.858, 0.9612], ["Al", 0.4635, 0.1499, 0.8429], ["Al", 0.1434, 0.0877, 0.7892], ["O", 0.3029, 0.0231, 0.6803], ["Ta", 0.0451, 0.0191, 0.8573], ["Ta", 0.6413, 0.197, 0.9385], ["O", 0.8668, 0.6502, 0.9599], ["O", 0.3012, 0.6956, 0.7402], ["O", 0.1756, 0.0465, 0.7299], ["O", 0.0978, 0.1135, 0.8237], ["O", 0.3227, 0.8243, 0.7877], ["O", 0.9866, 0.494, 0.6765], ["O", 0.5928, 0.8523, 0.7534], ["O", 0.1297, 0.8588, 0.6345], ["O", 0.9137, 0.2219, 0.6831], ["Ta", 0.5612, 0.6989, 0.6601], ["O", 0.2928, 0.1529, 0.6337], ["O", 0.6429, 0.0677, 0.9128], ["Ta", 0.1523, 0.0213, 0.6566], ["O", 0.8961, 0.3376, 0.8097], ["O", 0.6654, 0.842, 0.9023], ["O", 0.416, 0.0549, 0.8755], ["O", 0.3217, 0.6548, 0.9626], ["O", 0.8551, 0.9088, 0.8574], ["O", 0.9299, 0.0783, 0.9262], ["O", 0.3383, 0.6344, 0.6374], ["Ta", 0.1879, 0.6461, 0.9387], ["O", 0.664, 0.8355, 0.6347], ["O", 0.3276, 0.0458, 0.8195], ["O", 0.1206, 0.2919, 0.9579], ["O", 0.846, 0.0419, 0.7267], ["O", 0.0006, 0.849, 0.6773], ["O", 0.3186, 0.1836, 0.9622], ["O", 0.1332, 0.2927, 0.7332], ["O", 0.0613, 0.5764, 0.6311], ["O", 0.953, 0.2685, 0.8903], ["O", 0.4014, 0.9627, 0.7217], ["Al", 0.7485, 0.4967, 0.7772], ["O", 0.8889, 0.6209, 0.698], ["Ta", 0.755, 0.2331, 0.6691], ["Ta", 0.2134, 0.8509, 0.8135], ["Ta", 0.1723, 0.5276, 0.6606], ["O", 0.5029, 0.3196, 0.8514], ["O", 0.8575, 0.6459, 0.6357], ["O", 0.7422, 0.5204, 0.8143], ["O", 0.116, 0.8928, 0.856], ["Al", 0.8559, 0.76, 0.7014], ["O", 0.3007, 0.2338, 0.7793], ["Al", 0.8688, 0.4979, 0.9461], ["O", 0.1305, 0.4722, 0.916], ["O", 0.7795, 0.0679, 0.789], ["O", 0.7465, 0.3278, 0.7012]]}, "definitions": "The barrier for holes is the channel's valence edge less the insulator's, and that for electrons is the insulator's conduction edge less the channel's. By our own rule, the glass's valence edge passes over one filled level for every 20 anions, which in oxides usually puts it 0.2 to 0.7 eV under the highest, and with nitrogen can put it further. Its conduction edge passes over up to as many empty levels that are spread over fewer than ten atoms.", "run_times": ["r²SCAN and HSE06 on the channel's crystal (4 atoms): 11 s on 16 vCPUs (Intel Xeon).", "melt, quench and vibrations of the glass with PET-MAD, 6 runs (96 atoms): 1,826 to 2,094 s each on 4 vCPUs (AMD EPYC).", "r²SCAN relaxation of the glass in the DFT code, 6 runs (96 atoms): 164 to 780 s each on 16 vCPUs (AMD EPYC).", "levels of the glass in the DFT code, once with HSE06 and twice with dielectric-dependent PBE0, 6 runs (96 atoms): 174 to 640 s each on 16 vCPUs (AMD EPYC, Intel Xeon).", "melt and quench of the insulator on the channel with PET-MAD, 10 runs (286 atoms): 1,157 to 2,018 s each on 16 vCPUs (AMD EPYC).", "r²SCAN relaxation of the stack in the DFT code, 10 runs (376 atoms): 320 to 786 s each on 16 vCPUs (AMD EPYC, Intel Xeon)."]}